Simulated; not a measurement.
{"material": "β-In₀.₅Ga₁.₅O₃/β-Al₁.₂₅In₀.₅Ga₀.₂₅O₃ on β-Al₁.₂₅In₀.₅Ga₀.₂₅O₃(010)", "family": "junctions of β-Ga₂O₃'s alloys", "design": {"substrate": "beta-Al1.25In0.5Ga0.25O3", "face": "010", "first": "beta-In0.5Ga1.5O3", "second": "beta-Al1.25In0.5Ga0.25O3"}, "junction": "β-In₀.₅Ga₁.₅O₃/β-Al₁.₂₅In₀.₅Ga₀.₂₅O₃ on β-Al₁.₂₅In₀.₅Ga₀.₂₅O₃(010)", "structure": "β-gallia", "substrate": "β-Al₁.₂₅In₀.₅Ga₀.₂₅O₃", "face": "(010)", "method": {"program": "dft", "version": "0.2.0 for most permittivities and relaxations of superlattices", "settings": "PAW at 520 eV. Each layer is relaxed in r²SCAN as a strained bulk crystal. Its band edges are those of a dielectric-dependent hybrid, which is PBE0 with its share of exact exchange set once to the inverse of the layer's electronic permittivity in r²SCAN. r²SCAN adds the shifts from a finer k-mesh and from spin–orbit coupling. The potentials at the atoms of an r²SCAN superlattice line up the two layers, whose middles are held while the interfaces relax, and the barriers are the mean of its two interfaces'."}, "check_against_measurements": {"summary": "The barrier for electrons was compared with 10 measured junctions of β-(Al,Ga)₂O₃ on β-Ga₂O₃ (Bhuiyan et al., 2020, 2021 and 2023; Wakabayashi et al., 2018), each a valence offset from photoemission plus measured gaps, with up to 52% Al, which was rounded to eighths. Its mean error was 0.07 eV in a value and 0.12 eV in a change between two junctions, but nine of the ten come from one laboratory and are uncertain by 0.15 to 0.2 eV, and four are on (100), which isn't offered here since its calculated value depends by up to 0.2 eV on where the alloy's cell is cut. The barrier for holes, on which the type of alignment rests, failed its check, and the face's effect, alloys with In or more Al, other substrates and the gaps are unchecked.", "properties": {"barrier for electrons": {"bar": "met", "least_change_taken_as_resolved": "0.2 eV"}}, "failed": {"barrier for holes": "an error in a change of 0.133 eV, against a bar of 0.06 and 0.125 for predicting no change"}}, "warnings": "An alloy is one small ordered cell, the interfaces are undoped, and the atoms don't vibrate. Whether a layer could be grown, or would relax its strain, separate or take another structure, is untested.", "definitions": "The barrier for electrons is the second layer's conduction edge less the first's, and that for holes is the first's valence edge less the second's. Of the four methods, the last is the result, and the only one that the check against measurements speaks of. The substrate only sets the lattice in the plane. Strain is positive under tension, against a lattice that in an alloy is interpolated linearly between calculated ones.", "barriers_from_the_first_layer_into_the_second_eV": {"r²SCAN": {"electrons": 0.848, "holes": -0.093}, "HSE06": {"electrons": 0.772, "holes": -0.057}, "dielectric-dependent hybrid": {"electrons": 0.914, "holes": 0.222}, "that hybrid with spin–orbit coupling": {"electrons": 0.915, "holes": 0.222}}, "calculated_alignment": "straddling (type I)", "layers": [{"material": "β-In₀.₅Ga₁.₅O₃", "is_an_ordered_model_of_an_alloy": true, "strains_along_the_cell_vectors_in_the_plane_percent": [-2.0, -2.21], "principal_strains_in_the_plane_percent": [-2.3, -1.96], "strain_along_the_growth_percent": 1.67, "mean_bonds_A": {"In–O": 2.133, "Ga–O": 2.016, "Ga–O in tetrahedra": 1.84}, "electronic_permittivity_r2scan": 3.83, "share_of_exact_exchange": 0.261, "orbitals_of_the_edges_r2scan": {"valence": {"O 2p": 0.985, "Ga 3d": 0.011}, "conduction": {"O 2s": 0.3, "O 2p": 0.032, "In 5s": 0.183, "Ga 4s": 0.471, "Ga 4p": 0.011}}, "gap_eV": {"r²SCAN": 2.519, "HSE06": 3.63, "dielectric-dependent hybrid": 4.453, "that hybrid with spin–orbit coupling": 4.454}, "structure_before_relaxing_A": {"symbols": ["O", "O", "O", "O", "O", "O", "O", "O", "O", "O", "O", "O", "In", "In", "Ga", "Ga", "Ga", "Ga", "Ga", "Ga"], "cell": [[5.796, 0.0, 0.0], [-2.772943, 12.023382, 0.0], [0.0, 0.0, 3.173782]], "positions": [[0.180024, 1.983858, 0.0], [2.783429, 2.080045, 0.0], [0.114192, 5.963597, 0.0], [2.908865, 6.059784, 0.0], [0.239628, 9.943337, 0.0], [2.843033, 10.039524, 0.0], [4.295336, 0.048094, 1.586891], [1.6261, 3.931646, 1.586891], [4.229504, 4.027833, 1.586891], [-1.206447, 7.995549, 1.586891], [1.396957, 8.091736, 1.586891], [-1.272279, 11.975288, 1.586891], [3.033255, 4.08795, 0.0], [-0.010198, 7.935432, 0.0], [1.376273, 1.923741, 1.586891], [1.646784, 10.099641, 1.586891], [4.358255, 1.082104, 0.0], [-1.335198, 10.941277, 0.0], [0.051273, 4.929586, 1.586891], [2.971784, 7.093795, 1.586891]]}, "structure_after_relaxing_A": {"symbols": ["O", "O", "O", "O", "O", "O", "O", "O", "O", "O", "O", "O", "In", "In", "Ga", "Ga", "Ga", "Ga", "Ga", "Ga"], "cell": [[5.796, 0.0, 0.0], [-2.772943, 12.023382, 0.0], [0.0, 0.0, 3.185327]], "positions": [[0.154986, 1.883036, 0.0], [2.715087, 1.913265, 0.0], [0.120219, 5.832924, 0.0], [2.902838, 6.190458, -0.0], [0.30797, 10.110116, -0.0], [2.868071, 10.140346, -0.0], [4.329981, 0.079253, 1.592663], [1.535255, 3.804501, 1.592663], [4.322871, 3.940987, 1.592663], [-1.299814, 8.082394, 1.592663], [1.487802, 8.218881, 1.592663], [-1.306924, 11.944129, 1.592663], [2.994041, 4.05492, -0.0], [0.029016, 7.968462, 0.0], [1.303996, 1.813106, 1.592663], [1.719061, 10.210276, 1.592663], [4.334282, 1.015513, 0.0], [-1.311225, 11.007869, -0.0], [0.050724, 4.884061, 1.592663], [2.972333, 7.139321, 1.592663]]}}, {"material": "β-Al₁.₂₅In₀.₅Ga₀.₂₅O₃", "is_an_ordered_model_of_an_alloy": true, "strains_along_the_cell_vectors_in_the_plane_percent": [0.0, 0.0], "principal_strains_in_the_plane_percent": [0.0, 0.0], "strain_along_the_growth_percent": 0.45, "mean_bonds_A": {"In–O": 2.138, "Al–O": 1.974, "Al–O in tetrahedra": 1.783, "Ga–O in tetrahedra": 1.825}, "electronic_permittivity_r2scan": 3.32, "share_of_exact_exchange": 0.301, "orbitals_of_the_edges_r2scan": {"valence": {"O 2p": 0.969, "Al 3p": 0.019}, "conduction": {"O 2s": 0.272, "O 2p": 0.115, "In 5s": 0.267, "In 5p": 0.021, "Al 3s": 0.172, "Al 3p": 0.009, "Ga 4s": 0.142}}, "gap_eV": {"r²SCAN": 3.273, "HSE06": 4.345, "dielectric-dependent hybrid": 5.589, "that hybrid with spin–orbit coupling": 5.591}, "structure_before_relaxing_A": {"symbols": ["O", "O", "O", "O", "O", "O", "O", "O", "O", "O", "O", "O", "In", "In", "Al", "Al", "Al", "Al", "Al", "Ga"], "cell": [[5.796, 0.0, 0.0], [-2.772943, 12.023382, 0.0], [0.0, 0.0, 3.052]], "positions": [[0.180024, 1.983858, 0.0], [2.783429, 2.080045, 0.0], [0.114192, 5.963597, 0.0], [2.908865, 6.059784, 0.0], [0.239628, 9.943337, 0.0], [2.843033, 10.039524, 0.0], [4.295336, 0.048094, 1.526], [1.6261, 3.931646, 1.526], [4.229504, 4.027833, 1.526], [-1.206447, 7.995549, 1.526], [1.396957, 8.091736, 1.526], [-1.272279, 11.975288, 1.526], [3.033255, 4.08795, 0.0], [-0.010198, 7.935432, 0.0], [1.376273, 1.923741, 1.526], [1.646784, 10.099641, 1.526], [4.358255, 1.082104, 0.0], [-1.335198, 10.941277, 0.0], [0.051273, 4.929586, 1.526], [2.971784, 7.093795, 1.526]]}, "structure_after_relaxing_A": {"symbols": ["O", "O", "O", "O", "O", "O", "O", "O", "O", "O", "O", "O", "In", "In", "Al", "Al", "Al", "Al", "Al", "Ga"], "cell": [[5.796, 0.0, 0.0], [-2.772943, 12.023382, 0.0], [0.0, 0.0, 3.065629]], "positions": [[0.158764, 1.756572, 0.0], [2.737411, 1.861389, 0.0], [0.141021, 5.768634, 0.0], [2.864373, 6.169412, 0.0], [0.282814, 10.167092, 0.0], [2.852048, 10.274099, 0.0], [4.307648, 0.109487, 1.532814], [1.438601, 3.718016, 1.532814], [4.353495, 3.993403, 1.532814], [-1.283507, 8.101518, 1.532814], [1.555545, 8.332977, 1.532814], [-1.294039, 11.923771, 1.532814], [2.961758, 4.014825, 0.0], [0.090115, 7.97095, 0.0], [1.30202, 1.74214, 1.532814], [1.69919, 10.295278, 1.532814], [4.338214, 0.999492, 0.0], [-1.320694, 11.020765, 0.0], [0.05937, 4.84334, 1.532814], [2.986421, 7.170659, 1.532814]]}}], "superlattice": {"thicknesses_A": {"β-Al₁.₂₅In₀.₅Ga₀.₂₅O₃": 10.7, "β-In₀.₅Ga₁.₅O₃": 11.1}, "atoms_held": [2, 5, 9, 12, 16, 19, 22, 25, 29, 32, 36, 39, 44, 47, 50, 53, 58, 61, 64, 67, 71, 74, 78, 81, 85, 88, 93, 96, 100, 103, 107, 110, 113, 116, 121, 124, 127, 130, 135, 138], "structure_before_relaxing_A": {"symbols": ["O", "O", "O", "O", "O", "O", "O", "O", "O", "O", "O", "O", "O", "O", "O", "O", "O", "O", "O", "O", "O", "O", "O", "O", "O", "O", "O", "O", "O", "O", "O", "O", "O", "O", "O", "O", "O", "O", "O", "O", "O", "O", "In", "In", "In", "In", "In", "In", "In", "Al", "Al", "Al", "Al", "Al", "Al", "Al", "Al", "Al", "Al", "Al", "Al", "Al", "Al", "Al", "Al", "Al", "Ga", "Ga", "Ga", "Ga", "O", "O", "O", "O", "O", "O", "O", "O", "O", "O", "O", "O", "O", "O", "O", "O", "O", "O", "O", "O", "O", "O", "O", "O", "O", "O", "O", "O", "O", "O", "O", "O", "O", "O", "O", "O", "O", "O", "O", "O", "O", "O", "In", "In", "In", "In", "In", "In", "In", "Ga", "Ga", "Ga", "Ga", "Ga", "Ga", "Ga", "Ga", "Ga", "Ga", "Ga", "Ga", "Ga", "Ga", "Ga", "Ga", "Ga", "Ga", "Ga", "Ga", "Ga"], "cell": [[5.796, 0.0, 0.0], [-2.772943, 12.023382, 0.0], [0.0, 0.0, 21.878346]], "positions": [[0.158764, 1.756572, 0.0], [0.158764, 1.756572, 3.065629], [0.158764, 1.756572, 6.131258], [0.158764, 1.756572, 9.196887], [2.737411, 1.861389, 3.065629], [2.737411, 1.861389, 6.131258], [2.737411, 1.861389, 9.196887], [0.141021, 5.768634, 0.0], [0.141021, 5.768634, 3.065629], [0.141021, 5.768634, 6.131258], [0.141021, 5.768634, 9.196887], [2.864373, 6.169412, 3.065629], [2.864373, 6.169412, 6.131258], [2.864373, 6.169412, 9.196887], [0.282814, 10.167092, 0.0], [0.282814, 10.167092, 3.065629], [0.282814, 10.167092, 6.131258], [0.282814, 10.167092, 9.196887], [2.852048, 10.274099, 3.065629], [2.852048, 10.274099, 6.131258], [2.852048, 10.274099, 9.196887], [4.307648, 0.109487, 1.532814], [4.307648, 0.109487, 4.598443], [4.307648, 0.109487, 7.664072], [1.438601, 3.718016, 1.532814], [1.438601, 3.718016, 4.598443], [1.438601, 3.718016, 7.664072], [1.438601, 3.718016, 10.729701], [4.353495, 3.993403, 1.532814], [4.353495, 3.993403, 4.598443], [4.353495, 3.993403, 7.664072], [-1.283507, 8.101518, 1.532814], [-1.283507, 8.101518, 4.598443], [-1.283507, 8.101518, 7.664072], [-1.283507, 8.101518, 10.729701], [1.555545, 8.332977, 1.532814], [1.555545, 8.332977, 4.598443], [1.555545, 8.332977, 7.664072], [-1.294039, 11.923771, 1.532814], [-1.294039, 11.923771, 4.598443], [-1.294039, 11.923771, 7.664072], [-1.294039, 11.923771, 10.729701], [2.961758, 4.014825, 0.0], [2.961758, 4.014825, 3.065629], [2.961758, 4.014825, 6.131258], [2.961758, 4.014825, 9.196887], [0.090115, 7.97095, 3.065629], [0.090115, 7.97095, 6.131258], [0.090115, 7.97095, 9.196887], [1.30202, 1.74214, 1.532814], [1.30202, 1.74214, 4.598443], [1.30202, 1.74214, 7.664072], [1.69919, 10.295278, 1.532814], [1.69919, 10.295278, 4.598443], [1.69919, 10.295278, 7.664072], [1.69919, 10.295278, 10.729701], [4.338214, 0.999492, 0.0], [4.338214, 0.999492, 3.065629], [4.338214, 0.999492, 6.131258], [4.338214, 0.999492, 9.196887], [-1.320694, 11.020765, 3.065629], [-1.320694, 11.020765, 6.131258], [-1.320694, 11.020765, 9.196887], [0.05937, 4.84334, 1.532814], [0.05937, 4.84334, 4.598443], [0.05937, 4.84334, 7.664072], [2.986421, 7.170659, 1.532814], [2.986421, 7.170659, 4.598443], [2.986421, 7.170659, 7.664072], [2.986421, 7.170659, 10.729701], [0.154986, 1.883036, 12.322365], [0.154986, 1.883036, 15.507692], [0.154986, 1.883036, 18.693019], [2.715087, 1.913265, 12.322365], [2.715087, 1.913265, 15.507692], [2.715087, 1.913265, 18.693019], [2.715087, 1.913265, 0.0], [0.120219, 5.832924, 12.322365], [0.120219, 5.832924, 15.507692], [0.120219, 5.832924, 18.693019], [2.902838, 6.190458, 12.322365], [2.902838, 6.190458, 15.507692], [2.902838, 6.190458, 18.693019], [2.902838, 6.190458, 0.0], [0.30797, 10.110116, 12.322365], [0.30797, 10.110116, 15.507692], [0.30797, 10.110116, 18.693019], [2.868071, 10.140346, 12.322365], [2.868071, 10.140346, 15.507692], [2.868071, 10.140346, 18.693019], [2.868071, 10.140346, 0.0], [4.329981, 0.079253, 10.729701], [4.329981, 0.079253, 13.915028], [4.329981, 0.079253, 17.100355], [4.329981, 0.079253, 20.285682], [1.535255, 3.804501, 13.915028], [1.535255, 3.804501, 17.100355], [1.535255, 3.804501, 20.285682], [4.322871, 3.940987, 10.729701], [4.322871, 3.940987, 13.915028], [4.322871, 3.940987, 17.100355], [4.322871, 3.940987, 20.285682], [-1.299814, 8.082394, 13.915028], [-1.299814, 8.082394, 17.100355], [-1.299814, 8.082394, 20.285682], [1.487802, 8.218881, 10.729701], [1.487802, 8.218881, 13.915028], [1.487802, 8.218881, 17.100355], [1.487802, 8.218881, 20.285682], [-1.306924, 11.944129, 13.915028], [-1.306924, 11.944129, 17.100355], [-1.306924, 11.944129, 20.285682], [2.994041, 4.05492, 12.322365], [2.994041, 4.05492, 15.507692], [2.994041, 4.05492, 18.693019], [0.029016, 7.968462, 12.322365], [0.029016, 7.968462, 15.507692], [0.029016, 7.968462, 18.693019], [0.029016, 7.968462, 0.0], [1.303996, 1.813106, 10.729701], [1.303996, 1.813106, 13.915028], [1.303996, 1.813106, 17.100355], [1.303996, 1.813106, 20.285682], [1.719061, 10.210276, 13.915028], [1.719061, 10.210276, 17.100355], [1.719061, 10.210276, 20.285682], [4.334282, 1.015513, 12.322365], [4.334282, 1.015513, 15.507692], [4.334282, 1.015513, 18.693019], [-1.311225, 11.007869, 12.322365], [-1.311225, 11.007869, 15.507692], [-1.311225, 11.007869, 18.693019], [-1.311225, 11.007869, 0.0], [0.050724, 4.884061, 10.729701], [0.050724, 4.884061, 13.915028], [0.050724, 4.884061, 17.100355], [0.050724, 4.884061, 20.285682], [2.972333, 7.139321, 13.915028], [2.972333, 7.139321, 17.100355], [2.972333, 7.139321, 20.285682]]}, "structure_after_relaxing_A": {"symbols": ["O", "O", "O", "O", "O", "O", "O", "O", "O", "O", "O", "O", "O", "O", "O", "O", "O", "O", "O", "O", "O", "O", "O", "O", "O", "O", "O", "O", "O", "O", "O", "O", "O", "O", "O", "O", "O", "O", "O", "O", "O", "O", "In", "In", "In", "In", "In", "In", "In", "Al", "Al", "Al", "Al", "Al", "Al", "Al", "Al", "Al", "Al", "Al", "Al", "Al", "Al", "Al", "Al", "Al", "Ga", "Ga", "Ga", "Ga", "O", "O", "O", "O", "O", "O", "O", "O", "O", "O", "O", "O", "O", "O", "O", "O", "O", "O", "O", "O", "O", "O", "O", "O", "O", "O", "O", "O", "O", "O", "O", "O", "O", "O", "O", "O", "O", "O", "O", "O", "O", "O", "In", "In", "In", "In", "In", "In", "In", "Ga", "Ga", "Ga", "Ga", "Ga", "Ga", "Ga", "Ga", "Ga", "Ga", "Ga", "Ga", "Ga", "Ga", "Ga", "Ga", "Ga", "Ga", "Ga", "Ga", "Ga"], "cell": [[5.796, 0.0, 0.0], [-2.772943, 12.023382, 0.0], [0.0, 0.0, 21.878346]], "positions": [[0.138812, 1.786809, 0.041946], [0.155534, 1.776132, 3.073539], [0.158764, 1.756572, 6.131258], [0.123833, 1.794956, 9.138918], [2.74373, 1.874201, 3.072861], [2.737411, 1.861389, 6.131258], [2.749116, 1.877731, 9.129752], [0.138455, 5.799308, 0.039419], [0.143579, 5.763856, 3.0726], [0.141021, 5.768634, 6.131258], [0.132724, 5.815943, 9.134977], [2.873618, 6.180182, 3.048095], [2.864373, 6.169412, 6.131258], [2.879522, 6.183647, 9.242271], [0.322476, 10.124127, 0.025382], [0.282635, 10.155678, 3.062025], [0.282814, 10.167092, 6.131258], [0.273731, 10.155627, 9.20678], [2.852874, 10.257697, 3.074274], [2.852048, 10.274099, 6.131258], [2.846677, 10.242916, 9.192581], [4.316869, 0.090247, 1.537098], [4.307648, 0.109487, 4.598443], [4.305129, 0.090797, 7.654865], [1.450231, 3.734471, 1.524628], [1.438601, 3.718016, 4.598443], [1.445292, 3.730117, 7.663744], [1.509574, 3.777926, 10.760768], [4.35241, 4.005516, 1.523055], [4.353495, 3.993403, 4.598443], [4.351868, 4.001518, 7.664156], [-1.28548, 8.092541, 1.512474], [-1.283507, 8.101518, 4.598443], [-1.294818, 8.111192, 7.662536], [-1.290973, 8.088151, 10.776068], [1.539031, 8.302928, 1.524133], [1.555545, 8.332977, 4.598443], [1.545565, 8.325678, 7.672296], [-1.291609, 11.960917, 1.591653], [-1.294039, 11.923771, 4.598443], [-1.300091, 11.92015, 7.664177], [-1.302581, 11.920433, 10.695072], [2.981912, 4.021493, -0.024745], [2.965605, 4.03005, 3.063002], [2.961758, 4.014825, 6.131258], [2.974526, 4.031705, 9.202262], [0.082622, 7.953623, 3.055524], [0.090115, 7.97095, 6.131258], [0.063174, 7.979857, 9.216099], [1.322204, 1.770013, 1.552435], [1.30202, 1.74214, 4.598443], [1.319149, 1.749212, 7.650302], [1.684265, 10.267507, 1.561786], [1.69919, 10.295278, 4.598443], [1.701581, 10.278949, 7.65272], [1.682778, 10.262322, 10.715529], [4.333812, 1.003583, 0.015883], [4.341809, 1.003501, 3.064408], [4.338214, 0.999492, 6.131258], [4.326369, 0.999122, 9.173257], [-1.322487, 11.005499, 3.081941], [-1.320694, 11.020765, 6.131258], [-1.332538, 10.997504, 9.179823], [0.062023, 4.841876, 1.543857], [0.05937, 4.84334, 4.598443], [0.060552, 4.839878, 7.645605], [2.982393, 7.161863, 1.489775], [2.986421, 7.170659, 4.598443], [2.98094, 7.164224, 7.683688], [2.967831, 7.172338, 10.798452], [0.141729, 1.848556, 12.324379], [0.154986, 1.883036, 15.507692], [0.147265, 1.86555, 18.696658], [2.701745, 1.895664, 12.32959], [2.715087, 1.913265, 15.507692], [2.70663, 1.901378, 18.68874], [2.755011, 1.873204, 0.057949], [0.122632, 5.854718, 12.329374], [0.120219, 5.832924, 15.507692], [0.125589, 5.833744, 18.702025], [2.889993, 6.186705, 12.358331], [2.902838, 6.190458, 15.507692], [2.904498, 6.174059, 18.674214], [2.889993, 6.171431, -0.06642], [0.317867, 10.14238, 12.26724], [0.30797, 10.110116, 15.507692], [0.311667, 10.122558, 18.700967], [2.824998, 10.198855, 12.260654], [2.868071, 10.140346, 15.507692], [2.860402, 10.163778, 18.705319], [2.840838, 10.188271, 0.03889], [4.314956, 0.081636, 10.695023], [4.318693, 0.079374, 13.917929], [4.329981, 0.079253, 17.100355], [4.324664, 0.128166, 20.34265], [1.526268, 3.797216, 13.921156], [1.535255, 3.804501, 17.100355], [1.518429, 3.771074, 20.285822], [4.328436, 3.928955, 10.772353], [4.324519, 3.942808, 13.920497], [4.322871, 3.940987, 17.100355], [4.329385, 3.927446, 20.274289], [-1.302322, 8.112646, 13.918328], [-1.299814, 8.082394, 17.100355], [-1.291668, 8.087434, 20.272323], [1.524128, 8.310926, 10.762673], [1.500593, 8.240123, 13.921214], [1.487802, 8.218881, 17.100355], [1.508441, 8.235903, 20.263914], [-1.315887, 11.926733, 13.907321], [-1.306924, 11.944129, 17.100355], [-1.299263, 11.93532, 20.290313], [2.981556, 4.039277, 12.341721], [2.994041, 4.05492, 15.507692], [2.991097, 4.033283, 18.691588], [0.051985, 7.998448, 12.345017], [0.029016, 7.968462, 15.507692], [0.038321, 7.978044, 18.684629], [0.068979, 7.961305, -0.043273], [1.269496, 1.780656, 10.72865], [1.298738, 1.797477, 13.911542], [1.303996, 1.813106, 17.100355], [1.259845, 1.791493, 20.307678], [1.735413, 10.22515, 13.900474], [1.719061, 10.210276, 17.100355], [1.72327, 10.24851, 20.308484], [4.315978, 0.986913, 12.306556], [4.334282, 1.015513, 15.507692], [4.323152, 1.001493, 18.706968], [-1.323542, 11.008367, 12.299144], [-1.311225, 11.007869, 15.507692], [-1.309847, 11.01456, 18.693312], [-1.313533, 11.009413, 0.013639], [0.04421, 4.892712, 10.744169], [0.050426, 4.886268, 13.912444], [0.050724, 4.884061, 17.100355], [0.05017, 4.885449, 20.298093], [2.981132, 7.148711, 13.932117], [2.972333, 7.139321, 17.100355], [2.982747, 7.140571, 20.24531]]}}, "run_times": ["r²SCAN relaxation of a strained layer in the DFT code, 2 runs (20 atoms): 27 to 39 s each on 16 vCPUs (AMD EPYC, Intel Xeon).", "r²SCAN bands and permittivity of a strained layer in the DFT code, 2 runs (20 atoms): 73 to 142 s each on 16 vCPUs (AMD EPYC).", "r²SCAN, HSE06, dielectric-dependent hybrid and spin–orbit levels of a strained layer in the DFT code, 2 runs (20 atoms): 72 to 125 s each on 16 vCPUs (AMD EPYC).", "r²SCAN relaxation of the superlattice (140 atoms): 160 s on 16 vCPUs (AMD EPYC)."]}